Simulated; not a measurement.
{"formula": "SrGa2SiO6", "space_group": "C2/c", "property": "band gap under pressure", "method": {"name": "r²SCAN, from cells of slightly less and more volume with the shape and atoms relaxed, at 0 K", "program": "dft", "known_error": "In our tests of r²SCAN on nine mostly stiff crystals without moments, the gap's dE/d ln V was on average 1.0 eV from the measured one and its dE/dP 7 meV per GPa, though a soft crystal's error per GPa can be many times that."}, "notes": ["The remaining notes are on the crystal's structure and ground state.", "The gap in r²SCAN is typically 20 to 30% too narrow, by our tests."], "caution": "Some of these results are doubtful; see the notes after them.", "values": {"gap_slope_with_pressure_meV_per_GPa": 18.3, "gap_slope_with_log_volume_eV": -1.28, "least_direct_gap_slope_with_log_volume_eV": -1.64, "hydrostatic_bulk_modulus_GPa": 70.3}, "structure": {"cell": {"a": 10.844, "b": 9.171, "c": 6.293, "beta": 119.79}, "sites": [["Sr", "4e", 0, 0.1854, 0.25], ["Ga", "8f", 0.2015, 0.4411, 0.1553], ["Si", "4e", 0, 0.8126, 0.25], ["O", "8f", 0.0969, 0.2784, 0.9961], ["O", "8f", 0.1022, 0.0854, 0.691], ["O", "8f", 0.1717, 0.4245, 0.4202]], "relaxed_in": "r²SCAN", "starting_structure": "a calculated one from the Alexandria database"}, "ground_state": {"method": "r²SCAN", "program": "dft", "energy_above_hull_meV_per_atom": 60, "band_gap_eV": 3.64, "magnetic_order": "none"}, "notes_on_the_results": {"notes": ["With 2% less and more volume (steps of 0.02 in ln V), and the shape and atoms relaxed, the pressure changes by +1.47 and −1.34 GPa, which is a bulk modulus of 70.3 GPa. Each 1% of volume changes a by 0.49%, b by 0.41% and c by 0.22%, and the angles too.", "The r²SCAN gap changes by +27 meV when squeezed and by −25 meV when stretched, so dE/d ln V is −1.28 eV and dE/dP is 18.3 meV per GPa.", "The least direct gap changes by +29 meV when squeezed and by −36 meV when stretched, so its dE/d ln V is −1.64 eV and its dE/dP is 23.4 meV per GPa.", "Its elastic constants didn't settle whether the structure is mechanically stable, and these results are for it with its symmetry kept."]}, "run_times": {"this_property": ["r²SCAN relaxation in a fixed cell, 9 runs (20 atoms, 144 k-points): from 15 s (2 steps) to 35 s (5 steps) on 16 vCPUs (AMD EPYC), summing to 3.2 min.", "r²SCAN single point with band energies, 3 runs (20 atoms, 36 k-points, bands at 60 k-points): 9 to 10 s each on 16 vCPUs (AMD EPYC), summing to 28 s.", "Together these used 59 vCPU-minutes."]}}